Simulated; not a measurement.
{"formula": "AgCu3O2", "space_group": "R-3m", "property": "point defect", "of": {"defect": "interstitial Ag"}, "method": {"name": "r²SCAN supercell at one k-point, searched from several starting structures in PBEsol, relaxed in VASP, given its energies by single points in our DFT code, corrected for its size, and set against HSE06's band edges", "program": "VASP 6.6.1 for the supercells' structures, with our DFT code for their energies, our DFT code for the band edges and the permittivity, and pydefect 0.10.1 for the correction", "known_error": "This sort of defect wasn't checked systematically, but donors' levels deeper than 0.1 eV were 0.4 eV from measured ones on average, and anion vacancies' 0.6 eV; formation energies were 0.5 eV off for Schottky and Frenkel pairs, nearly all in halides, and a like calculation of neutral oxygen vacancies was 0.8 eV off. All those tests but the oxygen vacancies' had VASP's energies for the supercells, and not our DFT code's. The cells weren't relaxed again in our DFT code, which would usually change the energies only slightly."}, "notes": ["Charges from +3 to −1 were calculated, in a supercell of 54 atoms whose images lie 9.8 Å apart. There, at one mean-value k-point, away from Γ, VASP relaxed ten defect structures with PBEsol, and then, with r²SCAN, the best at each charge that the defect held. A relaxation stops, often at its first step in the second functional, once it is predicted to gain under 4 meV more in the first or 8 meV in the second, and that gain is counted. One that runs out of steps may have up to 50 meV left. The size correction (after Kumagai and Oba) uses a static permittivity of 7.6 to 10.5 by axis.", "Where Ag has a partly filled d or f shell, its levels are less sure, since r²SCAN misplaces such a shell.", "The remaining notes are on the crystal's structure and ground state.", "r²SCAN binds monovalent Cu in oxides too weakly against divalent Cu and the metal, by about 0.1 eV for each Cu atom in our test against measurement. So it makes Cu₂O unstable against CuO and Cu, though the real one is stable.", "r²SCAN puts Cu's and Ag's filled d levels too high, so such a compound's gap is typically 0.8 to 1.5 eV too narrow, and can close."], "caution": "Some of these results are doubtful; see the notes after them.", "structure": {"cell": {"a": 5.671, "c": 9.123}, "sites": [["Ag", "3a", 0, 0, 0], ["Cu", "9e", 0.5, 0, 0], ["O", "6c", 0, 0, 0.2457]], "relaxed_in": "r²SCAN", "starting_structure": "a calculated one from the Open Quantum Materials Database"}, "values": {"host_band_gap_eV": 1.95, "stable_charges": [1, 0], "transition_levels": [{"charges": "+1/0", "above_valence_band_eV": 1.63, "below_conduction_band_eV": 0.32, "kind": "probably a shallow donor"}], "formation_energy_with_fermi_level_at_valence_band_top_eV": {"+1": 0.12, "0": 1.76}, "formation_energy_with_fermi_level_in_mid_gap_eV": 1.1, "growth_for_these_energies": {"favours_the_defect": "most", "chemical_potentials_from_elements_at_0_K_eV": {"Ag": 0.0}, "in_equilibrium_with": ["the phases into which the crystal would decompose, in its place", "elemental Ag"]}, "unpaired_electrons": {"+1": 0, "0": 1}}, "ground_state": {"method": "r²SCAN", "program": "our DFT code", "energy_above_hull_meV_per_atom": 77, "magnetic_order": "none"}, "notes_on_the_results": {"notes": ["Aligned by the mean electrostatic potential, HSE06's valence-band top lies 0.75 eV below r²SCAN's, and its conduction-band bottom 0.30 eV above r²SCAN's, whose gap is 0.91 eV with the supercell's settings. Unless it is said below, a deep level stays put while those edges move, so its depth changes by that edge's shift.", "The formation energies and levels are from single points in our DFT code with r²SCAN, at the same k-point, on the structures that VASP relaxed: the perfect cell's and the defect's at charges of +1, 0 and −1. The elements' energies are our DFT code's too, as the chemical potentials are. The structures, the spins, the orbitals that decide which states count and the relaxation that follows a capture are VASP's. So are r²SCAN's own gap and band edges above.", "At a charge of 0 the electron has a wide orbital made of the band's own states, so that electron's energy is counted from the conduction-band bottom, and moves with it from r²SCAN to HSE06.", "At a charge of +1, it has 6 Cu at 2.52 to 2.61 Å and 3 O at 2.82 to 2.94 Å. At a charge of 0, with one unpaired electron, it has 6 Cu at 2.55 to 2.64 Å and 5 O at 2.87 to 3.10 Å.", "These energies put the crystal 77 meV per atom above its competing phases of other formulas, so it is taken as level with them, which narrows the chemical potentials' range or fixes them.", "The following capture's numbers are only for information, and aren't settled, since a carrier has a wide orbital, which so small a cell confines. At a charge of 0 the defect can capture a hole from the valence-band top, which frees 1.63 eV. The atoms then move, by 1.4 amu^½ Å in mass-weighted distance, and give 0.08 eV to phonons, so the emission peaks at 1.55 eV. Of that relaxation, 0.04 eV is the correction for the cell's size, mostly for the ions' polarisation beyond it. The motion and its forces are only those within the cell. They relax too little within the cell for the phonons' energy to be told from noise, but by a classical estimate the band is 0.16 eV wide at half its height at 300 K. As it came, that energy is 36 meV, for a Huang–Rhys factor of 2.3, which is only for information. The two states' parabolas cross 7.1 eV up, which is the classical barrier to capture without light. Any error in HSE06's gap passes into these energies.", "These numbers aren't settled, and are only for information. With the Fermi level at the valence-band top, the formation energy came out at 3.75 eV at a charge of −1.", "O₂ is taken as no richer than at 1000 K and 1 bar, and all else is at 0 K. No growth is in equilibrium with so unstable a crystal. Its own atoms' chemical potentials are on average 0.08 eV higher than those that are used, and one element's may be many times that, which would shift the formation energies, but not the levels.", "The level (+1/0) is probably shallow, since nearly all of its depth is the correction for the cell's size. Each charge's spin was chosen at a k-point that splits degenerate levels, and in PBEsol unless another came close there, so a higher one may be the true one. Only its likeliest places were calculated, so a lower one may have been missed. Only the nearest neighbours are listed, so longer bonds may be left out.", "The remaining notes are on the crystal's structure and ground state.", "The crystal's relaxation moved far from the starting structure."]}, "run_times": {"this_property": ["Our DFT code, r²SCAN single point (6 atoms, 5×5×5 k-mesh): 5 s on 4 vCPUs (Intel Xeon).", "Our DFT code, HSE06 single point with band energies (6 atoms, 175 k-points, bands at 4 k-points): 43 s on 16 vCPUs (AMD EPYC).", "Our DFT code, r²SCAN single point with band energies (6 atoms, 200 k-points, bands at 4 k-points): 5 s on 4 vCPUs (Intel Xeon).", "Our DFT code, r²SCAN DFPT Γ-point phonons, permittivity and Born charges with their ground state (6 atoms, 7×7×7 k-mesh, further k-points of its own for the field's response): 22 s on 16 vCPUs (AMD EPYC).", "pydefect, finite-size charge corrections, 12 runs: 2 to 3 s each on 4 vCPUs (AMD EPYC), summing to 25 s.", "Our DFT code, r²SCAN single point, 4 runs (1 k-point): from 19 s (55 atoms, charged cell) to 41 s (55 atoms, spin-polarised) on 4 vCPUs (Intel Xeon), summing to 1.7 min.", "Its runs, timed or not, include those on the perfect crystal, and any on an element, but not those behind its hull of competing phases."]}}